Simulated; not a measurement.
{"what": "The passage of one W atom through monolayer 1H-MoTe₂ with no defect.", "series": ["Metals through monolayer 1H-MoTe₂ with no defect (the metal changes)", "W through openings in monolayer 1H-MoTe₂ (the opening changes)", "W through sheets with no defect (the sheet changes)"], "method": "Plane-wave PAW DFT in our DFT code, with a smooth cutoff about 450 eV, Gaussian smearing of 0.01 eV, a dipole correction and a search for lower electronic states at each minimum and top. Structures, and every value that names no other method, are from r²SCAN+rVV10 on Γ alone, at its own lattice constant. The values of HSE06+rVV10, rev-vdW-DF2, RPBE are single points at those structures, and not their own minima or saddles. HSE06's rVV10 has our DFT code's own fitted damping. RPBE has no dispersion. Each value under energies includes the change that r²SCAN+rVV10 gave on a Γ-centred 3×3 k-mesh. The periodic cell is neutral, with one guest, and the sheet free-standing, with no substrate, metal film or field. Energies are static, with no zero-point or thermal terms, and with collinear spin and no spin–orbit coupling.", "search": "The learned potential PET-MAD-S 1.6 proposed the structures: it dropped the atom on up to ten spots of each face (or of one, where they're alike) and put it at 16 random places in the sheet, all within 2.6 Å of the cell's middle, and relaxed 11 ways through, of which 1 had its minima relaxed in DFT. The minima and tops given here were then relaxed in r²SCAN+rVV10, with every atom free and the cell fixed, the tops by a climbing elastic band. The atom was also dropped on any of the usual sites that those lacked in r²SCAN+rVV10 itself. The path is the lowest over all those hops, which may be joined through copies by symmetry. Hops that looked far lower than the highest weren't climbed. No path was tried on which the atom stays behind in place of one of the sheet's, so a lower route may exist.", "lab_check": "The barriers are unchecked, as we found no measured one for a metal's passage through a known opening. Against related measurements, mostly on supported sheets or bulk crystals, r²SCAN+rVV10 missed two of our marks. Taking a top under the free atom's energy plus 0.3 eV as passable, it gave 4 of 5 reported outcomes (3 of them inferred with DFT's help), but not the only one that was blocked, Au at bilayer silica. For K on graphene it gave a binding 46% (0.46 eV) stronger, and a height just over 7% lower, than those on graphite, against marks of 25% and 7%. It met our marks on 6 bond lengths in graphene's holes (1.2% off on average; 4 are EXAFS fits of N-doped carbon powders) and on adatoms' sites and magnetism (5 of 6 right, but not Co's site).", "known_errors": "The search can miss a lower path or minimum. A second one, with other random starts and twice the effort, moved 5 of 58 random cases' barriers by over 0.1 eV: one down by 0.4 eV (53%), and four up by 8 to 14%. Another learned potential led DFT to a barrier over 0.1 eV lower in 2 of 27 (by 4 to 5%), and to such a deeper minimum in 1 of 28 (by 7% of its binding). Cells about twice as large moved 10 barriers by 0.05 eV on average (1.5% of their mean, but 45% of the smallest), and their binding energies by up to 7%, though the cases that depend most on the k-mesh weren't among them. In 4 cases VASP, on the same structures, differed by up to 0.02 eV in the barrier (at most 8%) and up to 0.13 eV in the binding energy (29% of that one).", "definitions": "A minimum counts if the guest has pulled none of the sheet's atoms from its place, or else only where no other was found. A landing is the lowest such one that an atom dropped from that side relaxed into, which can lie within the sheet, or at which the proposed paths stopped at over 2.3 Å from the middle on that side, if the way from there has the same top. A barrier is the path's top over that landing, so it leaves out the energy to get away again afterwards. The binding energy is the free atom's and the empty sheet's, less that of the deepest minimum that counts, which needn't lie on the path. A height is over the sheet's middle plane, as that lies about the atom. The solid metal is bcc W.", "empty_sheet": {"cell": "Mo21Te42", "unstrained_lattice_constant_A": 3.54, "faces_are_alike": true, "widest_straight_channel_radius_to_the_nuclei_A": 2.04, "cell_moment_muB": {"r²SCAN+rVV10": 0.0, "HSE06+rVV10": 0.0, "rev-vdW-DF2": 0.0, "RPBE": 0.0}, "highest_filled_and_lowest_empty_level_from_the_upper_vacuum_eV": {"r²SCAN+rVV10": [-5.07, -3.9], "HSE06+rVV10": [-5.31, -3.77]}}, "free_atom_moment_muB": {"r²SCAN+rVV10": 6.0, "HSE06+rVV10": 6.0, "rev-vdW-DF2": 6.0, "RPBE": 6.0}, "outcome": "A trap lies on the path, out of which the atom has to climb about 4.5 eV in r²SCAN+rVV10, more than the barrier from above. In r²SCAN+rVV10 the cell's moment is 6 μB at the upper landing and 4 at the top, so the barrier assumes that the spin changes freely on the way. In its deepest minimum the guest has opened a bond of the sheet, and pushed one Mo 1.7 Å from its site. That minimum still counts, as each atom keeps at least half of its bonds.", "energies": {"barrier_from_above_eV": {"r²SCAN+rVV10": 0.37, "HSE06+rVV10": 0.31, "rev-vdW-DF2": 0.12, "RPBE": 0.31}, "binding_energy_eV": {"r²SCAN+rVV10": 5.65, "HSE06+rVV10": 6.36, "rev-vdW-DF2": 6.06, "RPBE": 4.78}, "top_over_the_free_atom_eV": {"r²SCAN+rVV10": -1.28, "HSE06+rVV10": -1.39, "rev-vdW-DF2": -1.64, "RPBE": -0.76}, "top_over_the_deepest_minimum_eV": {"r²SCAN+rVV10": 4.37, "HSE06+rVV10": 4.98, "rev-vdW-DF2": 4.42, "RPBE": 4.02}, "deepest_minimum_over_the_solid_metal_eV": {"r²SCAN+rVV10": 2.71}, "top_over_the_solid_metal_eV": {"r²SCAN+rVV10": 7.08}}, "agreement": {"barrier_from_above": "The 4 functionals span 0.25 eV (68% of r²SCAN+rVV10's value), and agree on the sign.", "binding_energy": "The 4 functionals span 1.58 eV (28% of r²SCAN+rVV10's value), and agree on the sign.", "top_over_the_free_atom": "The 4 functionals span 0.88 eV (69% of r²SCAN+rVV10's value), and agree on the sign."}, "landing_from_above": {"height_A": 3.4, "nearest_neighbours_A": {"Te": [2.7, 2.7, 2.7]}, "guest_hirshfeld_moment_muB": 4.08, "guest_bader_charge_e": 0.29, "largest_move_of_a_sheet_atom_A": 0.14, "cell_moment_muB": {"r²SCAN+rVV10": 6.0, "HSE06+rVV10": 6.0, "rev-vdW-DF2": 6.0, "RPBE": 6.0}, "highest_filled_and_lowest_empty_level_from_the_upper_vacuum_eV": {"r²SCAN+rVV10": [-4.64, -4.02], "HSE06+rVV10": [-4.74, -3.88]}}, "deepest_minimum": {"height_A": -0.0, "nearest_neighbours_A": {"Mo": [2.6, 2.64, 2.83], "Te": [2.7, 2.7, 2.75, 2.75, 2.87, 2.87]}, "guest_hirshfeld_moment_muB": 0.0, "guest_bader_charge_e": 0.63, "sheet_bonds_opened": ["Mo–Te from 2.72 to 4.19 Å", "Mo–Te from 2.72 to 4.19 Å"], "sheet_bonds_made": ["Mo–Mo from 3.54 to 2.63 Å", "Mo–Te from 4.46 to 2.85 Å", "Mo–Te from 4.46 to 2.85 Å", "Mo–Mo from 3.54 to 2.60 Å"], "largest_move_of_a_sheet_atom_A": 1.65, "cell_moment_muB": {"r²SCAN+rVV10": 0.0, "HSE06+rVV10": 0.0, "rev-vdW-DF2": 0.0, "RPBE": 0.0}, "highest_filled_and_lowest_empty_level_from_the_upper_vacuum_eV": {"r²SCAN+rVV10": [-4.66, -4.02], "HSE06+rVV10": [-5.01, -3.94]}}, "top_of_the_path": {"height_A": 2.74, "nearest_neighbours_A": {"Te": [2.54, 2.61, 2.61], "Mo": [2.77]}, "guest_hirshfeld_moment_muB": 2.62, "guest_bader_charge_e": 0.39, "sheet_bonds_opened": ["Mo–Te from 2.72 to 3.50 Å"], "largest_move_of_a_sheet_atom_A": 0.7, "cell_moment_muB": {"r²SCAN+rVV10": 4.0, "HSE06+rVV10": 4.0, "rev-vdW-DF2": 4.0, "RPBE": 4.0}, "highest_filled_and_lowest_empty_level_from_the_upper_vacuum_eV": {"r²SCAN+rVV10": [-4.41, -3.87], "HSE06+rVV10": [-4.73, -3.7]}, "energy_of_bending_the_sheet_alone_eV": 1.75}, "path": {"about": "From above to below, in r²SCAN+rVV10, without the finer mesh. Energies count from the landing from above, and the images' include the smearing's entropy.", "steps": [{"minimum_eV": 0.0, "height_A": 3.4, "nearest_neighbours_A": {"Te": [2.7, 2.7, 2.7]}}, {"hop": "climbed", "top_eV": 0.38, "images_height_A": [3.4, 2.74, 1.79, 1.07, 0.16, 0.06, 0.14, -0.0, -0.0], "images_eV": [0.0, 0.38, -0.11, -1.35, -3.22, -3.99, -3.01, -3.2, -4.14], "images_cell_moment_muB": [6.0, 4.0, 0.0, 0.0, 0.0, 0.0, 0.0, 2.0, 0.0], "its_dips_relaxed": [{"minimum_eV": -4.14, "height_A": -0.0, "nearest_neighbours_A": {"Mo": [2.61, 2.64, 2.83], "Te": [2.7, 2.7, 2.74, 2.75, 2.87, 2.87]}}]}, {"minimum_eV": -4.14, "height_A": -0.0, "nearest_neighbours_A": {"Mo": [2.6, 2.64, 2.83], "Te": [2.7, 2.7, 2.75, 2.75, 2.87, 2.87]}}, {"hop": "a copy of another by symmetry", "top_eV": 0.38, "images_height_A": [0.0, 0.0, -0.14, -0.06, -0.16, -1.07, -1.79, -2.74, -3.4], "images_eV": [-4.14, -3.2, -3.01, -3.99, -3.22, -1.35, -0.11, 0.38, 0.0], "images_cell_moment_muB": [0.0, 2.0, 0.0, 0.0, 0.0, 0.0, 0.0, 4.0, 6.0], "its_dips_relaxed": [{"minimum_eV": -4.14, "height_A": 0.0, "nearest_neighbours_A": {"Mo": [2.61, 2.64, 2.83], "Te": [2.7, 2.7, 2.74, 2.75, 2.87, 2.87]}}]}, {"minimum_eV": 0.0, "height_A": -3.4, "nearest_neighbours_A": {"Te": [2.7, 2.7, 2.7]}}]}, "structures": {"about": "Cartesian positions in Å, from r²SCAN+rVV10, of the guest and of 24 of the sheet's atoms about its way.", "cell": [[15.928, 3.065, 0.0], [-10.619, 12.261, 0.0], [0.0, 0.0, 18.0]], "empty": ["Mo 0.00 2.04 0.00", "Te 1.77 1.02 1.80", "Te 1.77 1.02 -1.80", "Te 0.00 4.09 1.80", "Te 0.00 4.09 -1.80", "Mo 5.31 -1.02 0.00", "Mo 3.54 2.04 0.00", "Te 5.31 1.02 1.80", "Te 5.31 1.02 -1.80", "Te -3.54 -2.04 1.80", "Te -3.54 -2.04 -1.80", "Mo 0.00 -4.09 0.00", "Te 1.77 -5.11 1.80", "Te 1.77 -5.11 -1.80", "Mo -1.77 -1.02 0.00", "Te 0.00 -2.04 1.80", "Te 0.00 -2.04 -1.80", "Mo -3.54 2.04 0.00", "Te -1.77 1.02 1.80", "Te -1.77 1.02 -1.80", "Mo 3.54 -4.09 0.00", "Mo 1.77 -1.02 0.00", "Te 3.54 -2.04 1.80", "Te 3.54 -2.04 -1.80"], "landing_from_above": ["W 1.77 -1.02 3.47", "Mo -0.04 2.06 0.01", "Te 1.77 1.14 1.86", "Te 1.77 1.00 -1.73", "Te -0.02 4.12 1.79", "Te -0.01 4.08 -1.80", "Mo 5.34 -0.99 0.01", "Mo 3.58 2.06 0.01", "Te 5.34 1.04 1.82", "Te 5.31 1.02 -1.80", "Te -3.57 -2.04 1.79", "Te -3.53 -2.04 -1.80", "Mo 0.01 -4.13 0.01", "Te 1.77 -5.14 1.81", "Te 1.77 -5.11 -1.80", "Mo -1.80 -1.00 0.01", "Te -0.11 -2.11 1.86", "Te 0.02 -2.03 -1.73", "Mo -3.54 2.04 -0.01", "Te -1.80 1.04 1.81", "Te -1.77 1.02 -1.80", "Mo 3.53 -4.13 0.01", "Mo 1.77 -1.02 0.09", "Te 3.65 -2.10 1.86", "Te 3.52 -2.03 -1.73"], "deepest_minimum": ["W 3.23 -0.21 0.00", "Mo -0.13 2.11 0.00", "Te 1.70 1.12 1.78", "Te 1.70 1.12 -1.78", "Te 0.02 4.14 1.79", "Te 0.02 4.14 -1.79", "Mo 5.61 -1.25 0.00", "Mo 3.42 2.43 0.00", "Te 5.20 1.00 1.70", "Te 5.20 1.00 -1.70", "Te -3.60 -2.03 1.78", "Te -3.60 -2.03 -1.78", "Mo -0.36 -4.13 0.00", "Te 1.77 -4.96 1.70", "Te 1.77 -4.96 -1.70", "Mo -1.89 -0.91 0.00", "Te -0.09 -1.98 1.76", "Te -0.09 -1.98 -1.76", "Mo -3.55 2.03 0.00", "Te -1.82 1.06 1.84", "Te -1.82 1.06 -1.84", "Mo 3.94 -4.20 0.00", "Mo 1.84 -2.67 0.00", "Te 3.76 -2.15 1.88", "Te 3.76 -2.15 -1.88"], "top_of_the_path": ["W 1.78 -0.83 2.89", "Mo -0.05 2.11 0.11", "Te 1.77 1.60 2.19", "Te 1.77 0.92 -1.51", "Te -0.07 4.22 1.81", "Te 0.00 4.06 -1.78", "Mo 5.35 -1.00 0.03", "Mo 3.59 2.11 0.11", "Te 5.34 1.03 1.85", "Te 5.26 1.04 -1.75", "Te -3.60 -2.06 1.79", "Te -3.53 -2.03 -1.81", "Mo -0.01 -4.15 -0.02", "Te 1.78 -5.15 1.77", "Te 1.77 -5.11 -1.84", "Mo -1.81 -1.00 0.04", "Te -0.20 -2.21 1.87", "Te 0.00 -2.05 -1.74", "Mo -3.53 2.03 -0.01", "Te -1.81 1.02 1.85", "Te -1.72 1.02 -1.75", "Mo 3.56 -4.15 -0.02", "Mo 1.77 -1.25 0.15", "Te 3.75 -2.21 1.87", "Te 3.55 -2.05 -1.74"]}, "run_times": ["relaxation with r²SCAN+rVV10 in our DFT code (3 atoms): 9 s on 8 vCPUs (AMD EPYC).", "starting structures, relaxed by the learned potential PET-MAD-S 1.6 (63 atoms): 33 s on 4 vCPUs (AMD EPYC).", "r²SCAN+rVV10 relaxations in our DFT code, with searches for lower electronic states, 9 runs (63 to 64 atoms): 117 to 1,628 s each on 16 vCPUs (AMD EPYC, Intel Xeon).", "a search for resting places and paths, by the learned potential PET-MAD-S 1.6 (64 atoms): 1,341 s on 8 vCPUs (AMD EPYC).", "r²SCAN+rVV10 climbing elastic band in our DFT code, with a search for lower electronic states at its top (64 atoms): 4,047 s on 16 vCPUs (AMD EPYC).", "single points in our DFT code, with searches for lower electronic states, by r²SCAN+rVV10, rev-vdW-DF2, RPBE, 5 runs (1 to 64 atoms): 36 to 1,544 s each on 16 vCPUs (AMD EPYC, Intel Xeon).", "HSE06+rVV10 single point in our DFT code, started from r²SCAN+rVV10's, with searches for lower electronic states, 5 runs (1 to 64 atoms): 16 to 100 s each on one H200.", "single points in our DFT code, with searches for lower electronic states, by r²SCAN+rVV10 (63 atoms): 193 s on 16 vCPUs (AMD EPYC).", "r²SCAN+rVV10 relaxation of the solid metal in our DFT code (1 atoms): 9 s on 8 vCPUs (AMD EPYC)."]}